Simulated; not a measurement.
{"formula": "MnTa2S6", "space_group": "C2/m", "property": "orbital make-up of the electronic states", "method": {"name": "r²SCAN+rVV10, with Löwdin's projections of the states", "program": "our DFT code", "known_error": "In our tests on 61 crystals, our DFT code and VASP agreed within 0.05 eV on a centre and 1 point on a share nine times in ten, but another choice of orbitals often changes a share by 10 to 60% of itself, and typically moves a centre by 0.1 eV, or by 0.3 for an early metal's d and 0.7 for a metal's p."}, "notes": ["Our DFT code projects the states on free atoms' orbitals, made orthogonal by Löwdin's method, and our own script averages over energy, so counts and shares are approximate.", "A shell's centre is the mean energy of the middle 80% of its filled states, over all its element's atoms, and its marks are the means around their 10% and 90% points. Its count includes its share of the bonds, so a formally empty shell has one too.", "Energies are from the valence-band top, and states are counted down to −12 eV, or −17 for Ta 5d and S 3p. A shell may have gaps between its marks, so its centre is a mean and needn't be a level. Weight in a distant band can pull a mark far out, and the centre too.", "The shares of the highest filled and the lowest empty state are means over any states that are degenerate with them. Those within 0.3 eV can differ, since a flatter band nearby can outweigh that state.", "The rest of the states lies in shells that aren't named, such as most elements' outer s, or in no orbital, as between the atoms. Most metals' empty p shells aren't projected on, so their neighbours' counts and shares take in part of that weight.", "These states are calculated without spin–orbit coupling, which would split Ta 5d.", "The remaining notes are on the crystal's structure and ground state.", "r²SCAN+rVV10 can choose the wrong magnetic order, or give one to a crystal that really has none."], "caution": "The crystal's structure or ground state is in some doubt; see the notes after the results.", "values": {"filled_shells": {"Mn 3d": {"electrons_per_atom": 5.4, "centre_eV": -3.16, "lower_mark_eV": -5.0, "upper_mark_eV": -1.4}, "Ta 5d": {"electrons_per_atom": 3.7, "centre_eV": null, "lower_mark_eV": null, "upper_mark_eV": -1.1}, "S 3p": {"electrons_per_atom": 4.5, "centre_eV": -3.37, "lower_mark_eV": -5.7, "upper_mark_eV": -1.3}}, "shares_within_0.3_eV_of_the_valence_band_top_percent": {"Ta 5d": 42, "S 3p": 28, "Mn 3d": 18, "the rest": 12}, "shares_within_0.3_eV_of_the_conduction_band_bottom_percent": {"Ta 5d": 40, "Mn 3d": 37, "S 3p": 18, "the rest": 5}, "shares_of_the_highest_filled_state_percent": {"Ta 5d": 54, "Mn 3d": 19, "S 3p": 12, "the rest": 15}, "shares_of_the_lowest_empty_state_percent": {"Ta 5d": 43, "Mn 3d": 39, "S 3p": 13, "the rest": 5}}, "structure": {"cell": {"a": 12.085, "b": 3.288, "c": 9.954, "beta": 117.39}, "sites": [["Mn", "2a", 0, 0, 0], ["Ta", "4i", 0.3195, 0, 0.7088], ["S", "4i", 0.0086, 0, 0.2345], ["S", "4i", 0.2123, 0, 0.124], ["S", "4i", 0.3371, 0, 0.4584]], "relaxed_in": "r²SCAN+rVV10", "starting_structure": "a calculated one from the Alexandria database"}, "ground_state": {"method": "r²SCAN+rVV10", "program": "our DFT code", "energy_above_hull_meV_per_atom": 48, "magnetic_order": "antiferromagnetic"}, "notes_on_the_results": {"notes": ["Part of Ta 5d lies far down, among the s bands, which pull its lower mark down to −10.8 eV, and can pull its centre too, which comes out at −4.03 eV, so neither is given as a value.", "The remaining notes are on the crystal's structure and ground state.", "Another structure of this formula, one from Alexandria in space group C2/m too but with its atoms arranged differently, lies 15 meV per atom below the crystal.", "A non-collinear magnetic order, of which none was calculated, is likely to be lower.", "The ground state's band edges weren't searched for again with spin–orbit coupling, so its gap with that may be too wide.", "Calculated moments can open a gap as narrow as this crystal's in one that is really a metal, as r²SCAN's do in TaSe₂, though a real gap may also be wider."]}, "run_times": {"this_property": ["Our DFT code, r²SCAN+rVV10 single point with density of states (36 atoms, 60 k-points, 315-point k-mesh for the density of states, spin-polarised): 4.3 min on 16 vCPUs (AMD EPYC)."]}}